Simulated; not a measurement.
{"material": "amorphous In₅₆Mg₂₄Si₂₀ oxide", "nominal_atomic_percent": {"In": 22.58, "Mg": 9.68, "O": 59.68, "Si": 8.06}, "how_its_cells_were_made": "The learned potential PET-MAD-S 1.6 cooled 6 melts of about 99 atoms (starting temperature 3200 to 3900 K) at 71 to 86 K/ps, with its pressure corrected to DFT's, to 45% of their starting temperature, and then to 300 K in a few ps. VASP, in r²SCAN+rVV10 without spin, then relaxed each glass's atoms and volume at 0 K. Springs kept the hot anions from pairing. So fast a quench leaves more disorder than a real glass has, and the composition may really crystallise or unmix.", "cell": "Number 1 of 6. One cell's values scatter about the glass's.", "atoms_in_the_cell": {"In": 22, "Mg": 10, "O": 59, "Si": 8}, "structure": {"method": "A learned potential's quench, last relaxed in r²SCAN+rVV10 by our DFT code.", "cubic_cell_side_angstrom": 10.686, "positions_angstrom": {"In": [[10.25, 8.01, 1.24], [8.52, 8.63, 5.62], [5.0, 5.14, 2.04], [8.89, 2.24, 9.39], [6.53, 0.35, 7.8], [4.78, 2.58, 9.37], [1.37, 2.01, 5.16], [6.48, 1.66, 1.46], [7.39, 7.37, 9.26], [0.01, 10.46, 8.03], [0.17, 5.29, 10.63], [3.25, 0.07, 6.88], [6.97, 3.25, 4.16], [4.33, 7.44, 6.74], [1.97, 8.28, 9.46], [8.86, 10.48, 2.8], [9.03, 1.33, 5.82], [1.52, 6.66, 5.11], [10.66, 4.03, 7.64], [6.91, 4.57, 7.55], [4.05, 5.48, 9.32], [3.59, 3.9, 6.15]], "Mg": [[3.8, 1.82, 3.46], [1.6, 2.77, 0.05], [3.47, 0.16, 10.2], [2.52, 7.25, 1.98], [3.43, 9.39, 3.73], [0.87, 9.5, 4.86], [9.6, 4.81, 4.99], [9.65, 2.84, 2.65], [6.63, 8.46, 2.52], [8.33, 6.12, 2.67]], "O": [[4.46, 0.75, 8.43], [7.01, 5.39, 1.39], [7.58, 10.48, 1.04], [2.99, 3.74, 9.82], [6.84, 1.47, 5.36], [1.21, 0.23, 6.22], [4.16, 6.51, 0.53], [7.85, 5.15, 9.49], [9.74, 10.29, 4.63], [2.02, 10.33, 8.81], [9.31, 0.24, 9.79], [1.36, 7.03, 0.38], [8.62, 7.32, 7.47], [10.48, 1.08, 2.07], [0.96, 9.52, 1.29], [3.41, 5.88, 5.57], [10.65, 3.37, 9.74], [10.16, 2.62, 4.65], [8.27, 6.59, 4.74], [1.67, 3.42, 6.69], [0.17, 8.38, 8.43], [8.66, 3.94, 6.64], [5.58, 4.17, 10.53], [10.57, 5.93, 8.69], [2.05, 0.24, 3.34], [7.08, 9.67, 4.17], [7.92, 3.03, 0.46], [8.44, 10.33, 6.98], [3.15, 8.94, 5.76], [4.89, 1.29, 0.35], [2.34, 3.1, 3.59], [5.43, 10.22, 6.23], [6.07, 6.6, 3.36], [6.31, 8.0, 0.56], [8.87, 8.44, 10.39], [8.68, 8.35, 2.6], [6.17, 7.57, 5.84], [8.54, 4.3, 3.42], [10.64, 8.13, 6.01], [6.96, 2.29, 8.53], [7.9, 1.7, 2.93], [10.05, 1.8, 7.64], [2.16, 1.09, 0.79], [4.93, 0.24, 3.66], [6.23, 4.86, 5.41], [9.64, 6.06, 1.32], [0.04, 5.81, 6.36], [2.94, 5.39, 2.52], [3.87, 8.94, 10.28], [2.97, 6.91, 8.25], [6.96, 9.62, 9.24], [5.75, 6.47, 8.32], [5.31, 3.15, 2.84], [0.85, 3.86, 1.56], [1.76, 8.09, 3.62], [0.66, 5.18, 3.84], [4.87, 4.0, 7.77], [4.28, 8.46, 2.17], [3.59, 1.86, 5.53]], "Si": [[8.15, 9.89, 10.31], [6.64, 6.38, 4.87], [6.05, 0.08, 4.83], [1.69, 4.4, 2.87], [10.28, 7.1, 7.46], [7.17, 4.46, 0.11], [1.23, 0.32, 1.88], [4.72, 8.06, 0.64]]}}, "density": {"method": "The volume that VASP's r²SCAN+rVV10 gave after the learned potential's quench.", "known_error": "It was 4% from the measured density (root mean square) in 45 oxide glasses and dense films.", "g_per_cm3": 5.36}, "thermal_conductivity": {"method": "Calculated by the harmonic theory of Allen and Feldman, in r²SCAN+rVV10 without spin, by our plane-wave PAW DFT code. That relaxed the cell's atoms again at its volume, to 0.003 eV/Å, and found its force constants by perturbation theory, at 500 eV and Γ. They were interpolated to 4×4×4 wavevectors, with the long-ranged forces of the Born charges. A mode's diffusivity sums its couplings to the others by the heat flux, and we gave that sum's delta function a Gaussian's standard deviation of 1.2 meV, which is four spacings of the lower half of the modes. The modes have Bose–Einstein statistics, and the structure is frozen at every temperature. Anharmonicity, the long free paths of sound waves, any electrons' heat and a film's interfaces are left out.", "known_error": "It usually reads low, and it failed its check on films. For about 55 bulk oxide glasses at room temperature, it gave a median 0.8 of the measured value, and 0.65 to 1.1 for eight in ten. About a quarter of those were measured as diffusivities, which we multiplied by our own heat capacities. For 19 oxide and nitride films the median was 0.8 too, but that range was 0.5 to 1.6, and it predicted the changes between one laboratory's films no better than assuming none. In–Zn and In–Ga–Zn oxides read 0.45 to 0.75, and no oxide of Hf or Zr could be checked. Other temperatures are nearly unchecked, and the cold values can be much lower still, as Si₃N₄'s was at 100 K.", "at_300_k_w_per_m_k": 0.761, "along_x_y_and_z_at_300_k_w_per_m_k": [0.753, 0.829, 0.702], "by_temperature_w_per_m_k": {"100 K": 0.4, "150 K": 0.545, "200 K": 0.645, "250 K": 0.714, "300 K": 0.761, "400 K": 0.82, "500 K": 0.852, "600 K": 0.871}}, "dielectric_response": {"method": "Perturbation theory in r²SCAN+rVV10 by our DFT code, on a shifted 2×2×2 mesh, with the ions' part from the harmonic modes at Γ. One soft mode can dominate that part in a cell.", "known_error": "These weren't themselves checked against measurements. In 356 oxide cells both constants were a median 2% above those of a method in VASP, whose static constant erred by about 25% against measured oxides. That one was 1.6 to 1.8 times too high for five of nine films with much La or Zr, and only 0.4 to 0.6 of the four highest measured constants, those of Nb₂O₅, SrTa₂O₆, LaLuO₃ and a bismuth borate.", "electronic_dielectric_constant": 3.67, "static_dielectric_constant": 11.8, "mean_born_charges_e": {"In": 3.18, "Mg": 2.14, "O": -1.97, "Si": 3.15}}, "run_times": ["r²SCAN+rVV10 relaxation, perturbation theory with a field and Allen–Feldman sums in our DFT code (99 atoms): 586 s on 16 vCPUs (AMD EPYC)."]}